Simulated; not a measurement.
{"material": "amorphous Hf₈₃Y₁₂Si₅ oxide", "family": "amorphous high-κ oxides", "design": {"base": "Hf", "second": "Y", "second_percent": 12, "third": "Si", "third_percent": 5, "fourth": null, "fourth_percent": 0, "nitrogen": 0}, "nominal_atomic_percent": {"Hf": 28.23, "O": 65.99, "Si": 1.7, "Y": 4.08}, "method": "One cell of this glass, which learned potentials quenched from the melt and DFT then relaxed. One cell's values scatter about the glass's. Springs kept the hot anions from pairing. So fast a quench leaves more disorder than a real glass has, and the composition may really crystallise or unmix. VASP then calculated the cells in r²SCAN+rVV10 at one k-point, without spin. A cell counts as relaxed if no force is over 0.15 eV/Å. A learned potential proposes how the ions follow a strain or a field, and directions in which it slides are pinned. That can leave one cell's modulus a fifth too high. The moduli are Voigt's averages, an upper bound. Neighbours are counted within 1.32 times the cation's usual distance to its three nearest anions, and their means are over the cations. The mean bond length averages each kind of bond's median. The formation energy is from the elements' crystals and molecules, whose runs had their own cutoff and k-meshes, with no correction. The electrons' responses are plain r²SCAN's. The spectrum is of independent electrons on a finer mesh, with the empty bands raised by HSE06's shift. Tauc's line is fitted where α is 30,000 to 200,000 per cm, and no gap is given where it ends well below the cells' lowest transitions. The index is at 633 nm, from ε∞ in a finite field, with that spectrum's dispersion.", "check_against_measurements": {"summary": "Against measurements on dense films and bulk glasses of oxides and oxynitrides, this method's mean error, and its root-mean-square error in a change, were: density 1% low and 5% (45 cases); Young's modulus 18% low and 21% (29 cases); index 1% high and 3% (34 cases); dielectric constant κ 3% low and 37% (76 cases); Tauc gap 13% low and 23% (31 cases, and 1 with no value). Over amorphous materials of all sorts, they were 1% high and 2% for 50 bond lengths, and 1% high and 13% for 53 coordination numbers. No formation energy or thermal conductivity was compared.", "properties": {"density": {"bar": "met", "least_change_taken_as_resolved": "12%"}, "Young's modulus": {"bar": "missed, with an error in a change of 21% (23% among films), against a bar of 11% and 64% for predicting no change", "least_change_taken_as_resolved": "26%"}, "refractive index": {"bar": "missed, with an error in a change of 4.1% among films, against a bar of 3.5% and 19% for predicting no change", "least_change_taken_as_resolved": "7%"}, "dielectric constant κ": {"bar": "missed, with an error in a change of 37% (45% among films), against a bar of 15% and 90% for predicting no change", "least_change_taken_as_resolved": "57%"}, "Tauc gap": {"bar": "missed, with an error in a change of 23%, against a bar of 9% and 39% for predicting no change", "least_change_taken_as_resolved": "26%"}, "mean bond length": {"bar": "missed, with an error in a change of 2.7% among films, against a bar of 2% and 22% for predicting no change", "least_change_taken_as_resolved": "4%"}, "mean coordination number": {"bar": "missed, with an error in a change of 13% (15% among films), against a bar of 10% and 69% for predicting no change", "least_change_taken_as_resolved": "17%"}}}, "atoms_in_the_cell": {"Hf": 28, "O": 66, "Si": 2, "Y": 4}, "density_g_per_cm3": 8.472, "youngs_modulus_gpa": 139.985, "mean_coordination": 6.235, "mean_bond_length_angstrom": 2.114, "formation_energy_ev_per_atom": -3.684, "bulk_modulus_gpa": 119.127, "shear_modulus_gpa": 53.669, "failures": [], "structure_from_the_learned_potential": {"cubic_cell_side_angstrom": 10.849, "positions_angstrom": {"Hf": [[2.356, 8.174, 1.076], [5.385, 1.411, 7.645], [10.779, 6.45, 2.376], [5.867, 2.224, 1.825], [0.556, 2.674, 10.133], [9.155, 9.096, 1.107], [0.778, 7.235, 6.958], [2.255, 2.795, 7.132], [7.954, 3.883, 3.908], [5.04, 5.826, 3.514], [4.628, 2.904, 4.963], [4.177, 5.461, 7.291], [1.499, 4.902, 4.728], [1.071, 0.152, 1.162], [8.875, 0.653, 3.353], [3.626, 0.882, 10.198], [7.635, 6.223, 1.619], [6.618, 3.646, 9.647], [3.789, 9.208, 3.868], [1.697, 5.65, 9.91], [5.401, 6.729, 10.271], [6.068, 8.613, 7.961], [2.978, 3.478, 1.847], [6.463, 10.28, 5.371], [0.455, 9.244, 3.924], [9.493, 3.725, 7.204], [2.84, 10.343, 6.775], [5.893, 9.623, 1.342]], "O": [[10.782, 4.624, 9.706], [1.182, 0.992, 6.751], [7.345, 8.18, 1.55], [9.024, 9.464, 10.007], [7.158, 2.214, 8.276], [3.349, 6.949, 10.515], [7.384, 5.946, 3.643], [10.612, 8.247, 5.596], [10.543, 5.745, 4.326], [2.082, 9.982, 2.618], [0.916, 4.178, 2.688], [8.188, 10.14, 4.502], [1.693, 8.942, 7.655], [9.748, 2.649, 3.652], [10.589, 2.367, 1.195], [5.548, 6.305, 1.548], [7.19, 5.465, 10.71], [4.399, 3.329, 7.159], [3.21, 5.03, 3.217], [6.029, 1.493, 5.607], [9.208, 4.624, 2.187], [9.72, 8.037, 3.082], [2.459, 4.815, 8.16], [7.379, 1.972, 3.23], [5.557, 10.151, 3.487], [2.063, 3.984, 0.1], [4.552, 7.338, 7.943], [10.007, 10.433, 7.511], [9.358, 1.827, 6.329], [4.474, 7.473, 4.313], [2.256, 6.256, 5.987], [4.049, 2.169, 3.116], [4.562, 9.659, 5.919], [2.442, 10.001, 10.695], [9.401, 6.902, 0.772], [3.599, 1.32, 6.309], [4.94, 5.004, 5.448], [2.379, 1.64, 0.907], [4.983, 2.176, 9.502], [2.147, 9.516, 5.072], [2.618, 3.302, 5.136], [4.709, 3.634, 0.988], [7.83, 10.636, 1.671], [0.066, 0.586, 10.293], [0.411, 8.936, 0.692], [5.607, 8.821, 10.313], [10.576, 0.153, 4.786], [4.164, 8.659, 1.874], [1.245, 6.423, 0.886], [0.574, 3.909, 6.414], [5.945, 3.832, 3.48], [1.52, 7.582, 3.05], [10.033, 2.389, 8.707], [4.109, 10.726, 8.458], [5.198, 5.082, 9.058], [7.207, 2.69, 0.432], [7.131, 7.313, 8.9], [7.013, 8.334, 6.181], [5.073, 0.576, 0.853], [8.195, 4.471, 8.573], [2.195, 1.985, 9.046], [8.25, 4.379, 5.719], [6.712, 10.585, 7.578], [9.808, 6.202, 7.127], [0.479, 7.176, 9.039], [10.316, 10.501, 2.342]], "Si": [[10.471, 0.643, 6.347], [10.362, 3.417, 2.37]], "Y": [[0.375, 9.479, 9.31], [8.732, 7.01, 5.335], [9.085, 6.268, 9.348], [8.633, 0.649, 8.826]]}}, "structure_relaxed_by_dft": {"cubic_cell_side_angstrom": 10.821, "positions_angstrom": {"Hf": [[2.342, 8.149, 1.069], [5.38, 1.417, 7.622], [10.741, 6.427, 2.37], [5.882, 2.202, 1.824], [0.56, 2.66, 10.107], [9.128, 9.066, 1.109], [0.789, 7.19, 6.946], [2.243, 2.799, 7.106], [7.937, 3.873, 3.918], [5.042, 5.811, 3.51], [4.614, 2.885, 4.944], [4.166, 5.453, 7.256], [1.509, 4.889, 4.695], [1.058, 0.146, 1.158], [8.865, 0.657, 3.357], [3.621, 0.87, 10.17], [7.604, 6.199, 1.619], [6.594, 3.636, 9.632], [3.78, 9.188, 3.855], [1.695, 5.638, 9.887], [5.382, 6.709, 10.232], [6.013, 8.627, 7.981], [2.993, 3.46, 1.83], [6.462, 10.239, 5.372], [0.448, 9.217, 3.921], [9.476, 3.753, 7.193], [2.832, 10.322, 6.752], [5.877, 9.596, 1.353]], "O": [[10.749, 4.61, 9.686], [1.179, 0.989, 6.738], [7.319, 8.155, 1.54], [8.985, 9.418, 9.977], [7.153, 2.209, 8.258], [3.329, 6.935, 10.482], [7.351, 5.93, 3.644], [10.599, 8.212, 5.588], [10.51, 5.717, 4.323], [2.071, 9.944, 2.602], [0.919, 4.177, 2.662], [8.182, 10.094, 4.49], [1.682, 8.912, 7.617], [9.732, 2.653, 3.655], [10.565, 2.352, 1.196], [5.522, 6.292, 1.548], [7.162, 5.439, 10.688], [4.372, 3.325, 7.138], [3.219, 5.003, 3.208], [6.019, 1.488, 5.587], [9.18, 4.616, 2.182], [9.688, 8.013, 3.078], [2.447, 4.82, 8.136], [7.366, 1.961, 3.242], [5.558, 10.122, 3.471], [2.071, 3.966, 0.087], [4.516, 7.324, 7.944], [9.958, 10.427, 7.489], [9.344, 1.865, 6.276], [4.461, 7.454, 4.312], [2.279, 6.238, 5.963], [4.049, 2.146, 3.088], [4.552, 9.638, 5.903], [2.421, 9.978, 10.654], [9.37, 6.887, 0.776], [3.596, 1.322, 6.286], [4.95, 4.976, 5.43], [2.37, 1.633, 0.896], [4.97, 2.177, 9.473], [2.139, 9.515, 5.051], [2.604, 3.278, 5.106], [4.727, 3.619, 0.971], [7.806, 10.617, 1.673], [0.033, 0.584, 10.267], [0.403, 8.914, 0.683], [5.577, 8.821, 10.274], [10.553, 0.157, 4.77], [4.15, 8.636, 1.868], [1.234, 6.401, 0.883], [0.588, 3.922, 6.397], [5.935, 3.814, 3.449], [1.512, 7.555, 3.049], [10.028, 2.384, 8.656], [4.116, 10.688, 8.431], [5.182, 5.069, 9.023], [7.225, 2.649, 0.422], [7.072, 7.281, 8.892], [6.987, 8.321, 6.191], [5.072, 0.572, 0.833], [8.17, 4.463, 8.567], [2.196, 1.971, 9.019], [8.204, 4.393, 5.724], [6.699, 10.569, 7.559], [9.788, 6.165, 7.117], [0.475, 7.158, 9.02], [10.286, 10.46, 2.339]], "Si": [[10.436, 0.664, 6.328], [10.334, 3.412, 2.364]], "Y": [[0.362, 9.451, 9.271], [8.697, 7.005, 5.333], [9.048, 6.268, 9.336], [8.618, 0.66, 8.856]]}}, "run_times": ["melt and quench on the learned potential PET-MAD-S 1.6 (with VASP's single points, to correct its pressure), 6 runs (100 atoms): 3,410 to 7,679 s each on 4 vCPUs (AMD EPYC, Intel Xeon).", "r²SCAN+rVV10 relaxation in VASP, 6 runs (100 atoms): 281 to 565 s each on 16 vCPUs (AMD EPYC, Intel Xeon).", "r²SCAN response to a field in VASP, 4 runs (100 atoms): 904 to 2,010 s each on 16 vCPUs (AMD EPYC, Intel Xeon).", "r²SCAN+rVV10 force constants in VASP, 4 runs (100 atoms): 610 to 1,058 s each on 16 vCPUs (AMD EPYC).", "r²SCAN+rVV10 elastic constants in VASP, 5 runs (100 atoms): 886 to 1,366 s each on 16 vCPUs (AMD EPYC).", "HSE06 levels in VASP, 4 runs (100 atoms): 315 to 647 s each on 16 vCPUs (AMD EPYC).", "r²SCAN optical spectrum in VASP, 4 runs (100 atoms): 577 to 951 s each on 16 vCPUs (AMD EPYC, Intel Xeon).", "r²SCAN+rVV10 elastic constants in VASP, with no result: 1,211 s on 16 vCPUs (AMD EPYC)."]}